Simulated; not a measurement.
{"formula": "Ti4CN3", "space_group": "Pm-3m", "property": "barrier to an atom's migration", "of": {"atom": "N", "mechanism": "vacancy", "path": "the easiest"}, "method": {"name": "r²SCAN in a supercell, on paths from nudged elastic bands in the learned potential PET-MAD", "program": "The DFT code, with UPET 0.3.1 and ASE 3.30 for the paths"}, "notes": ["The barrier is the least energy, above the lowest form of one isolated vacancy, at which the hops that were found join into an endless path. The energy to make the vacancy, its binding to other defects, and zero-point motion are left out.", "The supercell has 64 atoms and repeats every 8.5 Å, with the crystal's lattice held. The vacancy is neutral, since the crystal is a metal.", "The potential's own values and the size corrections come from structures that the learned potential PET-MAD relaxed and DFT didn't. The potential was trained on r²SCAN.", "Each energy has its own size correction, for the strain between the defect and its periodic copies, which the potential finds in a cell of 256 atoms.", "Fixed settings of the search for hops, unless a run says otherwise: BFGS relaxes the defect's forms to 0.015 eV/Å or for 150 steps, whichever comes first. A band starts with 5 to 9 images between its ends, and has springs of 1 eV/Å² and the improved tangent. FIRE moves it to 0.3 eV/Å or for 25 steps, and then, with its top image climbing and looser limits for the others, to 0.04 eV/Å or for 80 steps. A band that passes a resting place is split there. A top image that hasn't settled is then moved on its own, by BFGS. A hop is given up if its ends relax to other places, if over 0.12 eV/Å is left on its top image, or if an atom jumps over 2.2 Å between images. In a larger cell BFGS relaxes each form and saddle to 0.01 eV/Å or for 110 steps, with a saddle kept from moving along its band. Any band still running 120 minutes into the search is stopped, and so is any relaxation at 180 minutes.", "Fixed settings of DFT's correction of a hop: it takes up to 10 quasi-Newton steps, which start from the potential's force constants and move no atom over 0.2 Å. They end once the next is predicted to change the energy by under 0.02 eV, or 0.06 after the last that is allowed, and that change is added. A saddle whose first forces reach 0.15 eV/Å (rms) is also tested by a step off it, if any step is left."], "caution": "Some of these results are doubtful; see the notes after them.", "values": {"barrier_eV": 4.01, "path_crosses_the_crystal": "in all three directions", "hops_calculated_in_DFT": [{"between": "two N sites", "length_Å": 3.01, "direction": "along ⟨110⟩", "saddle_above_the_lowest_form_eV": 4.01}], "neighbours_of_the_moving_atom": {"at_the_limiting_saddle": "2 Ti at 1.80 Å, 4 more Ti at 2.51 to 2.61 Å and 2 C at 2.64 to 2.70 Å", "nearest_other_atom_there": "N at 2.64 Å", "nearest_Ti_there_had_they_not_moved": "1.50 Å", "nearest_Ti_when_it_is_on_its_lattice_site": "6 at 2.13 Å"}, "size_correction_in_the_barrier_eV": -0.11, "by_the_learned_potential_alone": {"barrier_eV": 3.7, "energies_along_the_limiting_hop_without_size_correction_eV": [0.0, 1.14, 3.01, 3.8, 3.06, 1.19, 0.0], "limiting_hop_bows_by_Å": 0.0}}, "structure": {"cell": {"a": 4.254}, "sites": [["Ti", "1a", 0, 0, 0], ["Ti", "3c", 0, 0.5, 0.5], ["C", "1b", 0.5, 0.5, 0.5], ["N", "3d", 0.5, 0, 0]], "relaxed_in": "r²SCAN", "starting_structure": "an ordered model of a disordered alloy, made by putting other elements into a structure from the Materials Project or the Crystallography Open Database and relaxing it with the learned potential PET-OMat"}, "ground_state": {"method": "r²SCAN", "program": "dft", "energy_above_hull_meV_per_atom": 5, "magnetic_order": "none"}, "notes_on_the_results": {"notes": ["On the potential's vacancy and saddle, r²SCAN found forces of 0.17 eV/Å (rms). Relaxing them in r²SCAN moved atoms by up to 0.05 Å. That took 1 step for the vacancy and 1 step for the saddle.", "The potential's own barrier is rough, as any over 3 eV is, since a potential learns few cells that are so squeezed.", "In the supercell the potential has 3.80 eV for the saddle that limits its own easiest path, and on the same structures, with no atom moved, a second potential, PET-OMat, has 3.79 eV.", "The search follows a limited number of forms and hops, and can miss a lower path. Of 3 candidate hops, 1 was followed to a saddle."]}, "run_times": {"this_property": ["The learned potential PET-MAD, relaxations and nudged elastic bands for a vacancy's hops (63 atoms, at least 1 path, minima and saddles relaxed again with 255 atoms): 73 s on 16 vCPUs (AMD EPYC).", "The learned potential PET-MAD, finite-difference Hessian to precondition DFT's steps, 2 runs (63 atoms): 62 to 72 s each on 4 vCPUs (AMD EPYC).", "r²SCAN single point, 4 runs (63 atoms, 5×5×5 k-mesh): 19 s to 2.2 min each on 16 vCPUs (AMD EPYC), summing to 4.8 min.", "Together these used 1.8 vCPU-hours."]}}